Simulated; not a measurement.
{"formula": "V3WCr2", "space_group": "P4/mmm", "property": "magnetic ground state among collinear orders", "method": {"name": "r²SCAN", "program": "dft", "known_error": "On metals of V to Ni other than oxides and halides in our tests, it told rightly whether a magnet has a net moment or is an antiferromagnet in 82 of 96, made strong magnets' net moments 14% too large on average, and gave moments to 13 of 22 that have no magnetic order. Its competing phases and elements may have used any of our builds. Put on one zero, their energies agreed within 0.13 meV per atom in nine of ten, but about one magnetic run in fifty ended in another state."}, "notes": ["The moments are spins alone, and a site's is that within a sphere whose radius is about 0.4 of its atom's shortest bond.", "A label such as V1 counts that element's sites, in the structure's order.", "The values with spin–orbit coupling rest on a further run, with no atom moved and the spins started along c. All the others leave it out.", "r²SCAN puts the magnetic metals Cr, Fe and Co too low in energy beside many of their compounds, so one that has been made can seem unstable, most of all where that element is among its competing phases.", "Plain r²SCAN's moments in the antiferromagnetic metals that we tested were about right where the measured ones are large, but 1 to 2 μB too high where those are about 2 μB or less. Plain r²SCAN also gives moments, small or large, to many metals that have no magnetic order."], "caution": "Some of these results are doubtful; see the notes after them.", "values": {"magnetic_order": "antiferromagnetic", "kind_of_order_is_decided_in_this_method": true, "net_moment_μB_per_formula_unit": 0.0, "site_moments_μB": {"V1": [1.06, -1.06], "V2": [0.75, -0.75], "Cr": [1.63, -1.63]}, "with_spin_orbit": {"sizes_of_spin_moments_μB": {"V": {"from": 0.76, "to": 1.06}, "Cr": 1.63}}, "without_it_on_the_same_k_points": {"sizes_of_spin_moments_μB": {"V": {"from": 0.76, "to": 1.06}, "Cr": 1.63}}, "list_of_orders": [{"order": "the ground state's order (spins opposed in all of the Cr–V2 pairs at 2.55 Å, all of the Cr–V1 pairs at 2.56 Å, none of the Cr–Cr pairs at 2.98 Å, all of the V2–V2 pairs at 3.17 Å and all of the Cr–Cr pairs at 6.04 Å)", "energy_meV_per_magnetic_atom": -9.8}, {"order": "Cr opposed to V (spins opposed in all of the Cr–V2 pairs at 2.55 Å, all of the Cr–V1 pairs at 2.56 Å, none of the Cr–Cr pairs at 2.98 Å, none of the V2–V2 pairs at 3.17 Å and none of the Cr–Cr pairs at 6.04 Å) (0.5 to 0.9 μB on V)", "energy_meV_per_magnetic_atom": 0}, {"order": "spins opposed in all of the Cr–V2 pairs at 2.55 Å, none of the Cr–Cr pairs at 2.98 Å, all of the V2–V2 pairs at 3.17 Å and all of the Cr–Cr pairs at 6.04 Å (0.6 μB on only 2/3 of the V and 1.1 μB on Cr)", "energy_meV_per_magnetic_atom": 15.8}]}, "structure": {"cell": {"a": 2.988, "c": 8.959}, "sites": [["V", "1a", 0, 0, 0], ["V", "2g", 0, 0, 0.3239], ["W", "1d", 0.5, 0.5, 0.5], ["Cr", "2h", 0.5, 0.5, 0.163]], "relaxed_in": "r²SCAN", "starting_structure": "a calculated one from the Alexandria database"}, "ground_state": {"method": "r²SCAN", "program": "dft", "energy_above_hull_meV_per_atom": 42}, "notes_on_the_results": {"notes": ["By their coarse meshes of k-points, the list's energies can be several meV off.", "Spins are opposed in all of the Cr–V2 pairs at 2.56 Å and in all of the Cr–V1 pairs at 2.57 Å. The spins form alternating (001) layers, 1.4 to 3.2 Å apart.", "This is the lowest state found from 36 collinear starts. The list's distances and energies, per V or Cr atom, are from rougher runs with fewer k-points, on the structure relaxed from parallel spins. With the two compared states relaxed and with the full k-points, this state lies 12.3 meV per V or Cr atom below the state that parallel spins led to. Some spins of a parallel start turned over by themselves, so there is no relaxed parallel state to compare with. The list leaves out further states, from +23 up."]}}